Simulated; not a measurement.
{"formula": "Tl3La2USe6", "space_group": "C2/m", "property": "relaxed structure and formation energy", "method": {"name": "r²SCAN+rVV10", "program": "dft", "known_error": "On compounds of Pa to Cm in our tests, with or without rVV10, it missed over 50 measured formation enthalpies by 0.07 to 0.08 eV per atom and 147 volumes by 2.2% on average. Its competing phases and elements may have used any of our builds. Put on one zero, their energies agreed within 0.13 meV per atom in nine of ten, but about one magnetic run in fifty ended in another state."}, "notes": ["A learned potential took the relaxation's first steps, and DFT finished it. No distortion of lower symmetry was looked for, except any that an order of spins or orbitals brings, so the crystal may be unstable against one.", "The values with spin–orbit coupling rest on a further run, with no atom moved and the spins started along c. All the others leave it out. With Pa to Cm we haven't tested the coupling's effect on the formation energy against measurement, and it can differ much between functionals and between programs.", "The hull is built from a list of measured and predicted phases of these elements, in the same method. Most of those were relaxed by a learned potential and then loosely by DFT, which in a few left the potential's cell as it was.", "In our tests the cohesive energies of Th to Cm missed by up to 1 eV per atom.", "Without spin–orbit coupling, which lowers free atoms of Tl, Pb, Bi and Po, the cohesive energy is too high.", "A label such as Tl1 counts that element's sites, in the structure's order.", "Our list of phases has no other structure of this formula, so none was compared.", "A partly filled 5f shell has several states in r²SCAN, and a calculation can end in one that is up to 0.1 eV per atom above the lowest, with another gap and another ranking of the magnetic orders.", "The moments on uranium are the spins alone, without the orbital moment, which opposes the spin and is usually as large or larger. The real moments on uranium, and their order, may be quite different, or they may vanish.", "Uranium has no stable isotope, so this crystal is radioactive.", "Its gap is called direct or indirect in the zone of the magnetic cell, which is twice as large as the crystal's primitive cell and folds its bands. r²SCAN puts the filled 5f levels of uranium too high and the empty ones too low, so the real gap may be much wider than r²SCAN's.", "r²SCAN+rVV10 can choose the wrong magnetic order, or give one to a crystal that really has none."], "caution": "Some of these results are doubtful; see the notes after them.", "structure": {"cell": {"a": 7.524, "b": 13.029, "c": 8.036, "beta": 108.18}, "sites": [["Tl", "2a", 0, 0, 0], ["Tl", "4g", 0, 0.3324, 0], ["La", "4h", 0, 0.1666, 0.5], ["U", "2d", 0, 0.5, 0.5], ["Se", "4i", 0.2449, 0, 0.7151], ["Se", "8j", 0.2345, 0.3366, 0.7131]], "relaxed_in": "r²SCAN+rVV10", "before_relaxation": {"source": "a calculated one from the Alexandria database", "space_group": "C2/m", "cell": {"a": 7.559, "b": 13.074, "c": 8.122, "beta": 108.04}, "sites": [["Tl", "2a", 0, 0, 0], ["Tl", "4g", 0, 0.3325, 0], ["La", "4h", 0, 0.1667, 0.5], ["U", "2d", 0, 0.5, 0.5], ["Se", "4i", 0.2481, 0, 0.7108], ["Se", "8j", 0.2308, 0.3389, 0.7087]]}}, "values": {"formation_energy_eV_per_atom": -1.493, "energy_above_hull_meV_per_atom": 19, "cohesive_energy_eV_per_atom": 4.64, "band_gap_eV": 0.82, "gap_is_direct": false, "least_direct_gap_eV": 0.86, "density_g_per_cm3": 7.11, "volume_Å3_per_atom": 31.18, "magnetic_order": "antiferromagnetic", "kind_of_order_is_decided_in_this_method": true, "net_moment_μB_per_formula_unit": 0.0, "formation_energy_with_spin_orbit_eV_per_atom": -1.448, "band_gap_with_spin_orbit_eV": 0.73, "dimensions_of_bonding": 3, "is_polar": false, "nearest_neighbours_Å": {"U–Se": 2.95, "La–Se": 3.01, "Tl–Se": 3.31}, "neighbours": {"Tl1": "6 Se (4 at 3.31 and 2 at 3.36 Å) [TlSe₆ octahedron, angles 80 to 100°]", "Tl2": "6 Se (4 at 3.31 and 2 at 3.36 Å) [TlSe₆ octahedron, angles 80 to 99°]", "La": "6 Se (4 at 3.01 and 2 at 3.02 Å) [LaSe₆ octahedron, angles 85 to 94°]", "U": "6 Se (4 at 2.95 and 2 at 2.96 Å) [USe₆ octahedron]", "Se1": "1 U at 2.96 Å, 2 La at 3.02 Å and 3 Tl (2 at 3.31 and 1 at 3.36 Å)", "Se2": "1 U at 2.95 Å, 2 La at 3.01 Å and 3 Tl (2 at 3.31 and 1 at 3.36 Å)"}, "lowest_mixture_of_other_formulas": [{"formula": "La2USe5", "space_group": "Pnma", "share_of_atoms": 0.364, "formation_energy_eV_per_atom": -2.096, "structure_is_from": "the Materials Project"}, {"formula": "Tl4USe4", "space_group": "C2/m", "share_of_atoms": 0.341, "formation_energy_eV_per_atom": -0.854, "structure_is_from": "Alexandria"}, {"formula": "TlLa5Se8", "space_group": "I-4", "share_of_atoms": 0.212, "formation_energy_eV_per_atom": -2.163, "structure_is_from": "the Materials Project"}, {"formula": "Tl", "share_of_atoms": 0.083}], "energy_above_that_mixture_meV_per_atom": 19}, "notes_on_the_results": {"notes": ["Through its 6 Se, each Tl shares edges with 6 Tl, 4 La and 2 U, and corners with 4 La and 2 U. Through its 6 Se, La shares edges with 6 Tl, 3 La and 3 U, and corners with 6 Tl. Through its 6 Se, U shares edges with 6 Tl and 6 La, and corners with 6 Tl.", "The formation energy is relative to hcp Tl, double hcp La, α-U and trigonal Se.", "Spin–orbit coupling changes the gap by at most a third, and on average narrows the direct gaps by under a third of the least one, so the bands are taken not to be inverted by it. Its band edges weren't searched for again with spin–orbit coupling, so its gap with that may be too wide."]}, "run_times": {"relaxation_and_ground_state": ["The learned potential PET-OMat, first guess at the structure, which DFT may not use (12 atoms): 6 s on 4 vCPUs (Intel Xeon).", "r²SCAN+rVV10 single point (12 atoms, 3×3×3 k-mesh, spin-polarised): 1.9 min on 4 vCPUs (Intel Xeon).", "r²SCAN+rVV10 single point, 6 runs (spin-polarised): from 28 s (12 atoms, 60 k-points, light settings) to 98 s (24 atoms, 32 k-points, light settings) on 16 vCPUs (Intel Xeon), summing to 5.8 min.", "r²SCAN+rVV10 relaxation, 4 runs (spin-polarised): from 2.6 min (12 atoms, 108 k-points, 2 steps) to 16 min (24 atoms, 64 k-points, 2 steps) on 16 vCPUs (Intel Xeon), summing to 27 min.", "r²SCAN+rVV10 relaxation (24 atoms, 72 k-points, spin-polarised, 4 steps): 60 min on 32 vCPUs (Intel Xeon).", "r²SCAN+rVV10 single point (12 atoms, 60 k-points, light settings): 23 s on 4 vCPUs (Intel Xeon).", "r²SCAN+rVV10 single point, 2 runs (24 atoms, 32 k-points, spin-polarised, light settings): 44 to 76 s each on 16 vCPUs (Intel Xeon).", "r²SCAN+rVV10 single point with band energies, 4 runs (24 atoms, spin-polarised): from 1.7 min (18 k-points, bands at 11 k-points) to 7.2 min (72 k-points, bands at 115 k-points) on 16 vCPUs (Intel Xeon), summing to 18 min.", "r²SCAN+rVV10+SOC single point with band energies (24 atoms, 18 k-points, bands at 11 k-points): 2.9 min on 16 vCPUs (Intel Xeon).", "Together these used 47 vCPU-hours."]}}